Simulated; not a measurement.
{"formula": "SrScPt2Ga", "space_group": "I-4m2", "property": "orbital make-up of the electronic states", "method": {"name": "r²SCAN, with Löwdin's projections of the states", "program": "our DFT code", "known_error": "In our tests on 61 crystals, our DFT code and VASP agreed within 0.05 eV on a centre and 1 point on a share nine times in ten, but another choice of orbitals often changes a share by 10 to 60% of itself, and typically moves a centre by 0.1 eV, or by 0.3 for an early metal's d and 0.7 for a metal's p."}, "notes": ["Our DFT code projects the states on free atoms' orbitals, made orthogonal by Löwdin's method, and our own script averages over energy, so counts and shares are approximate.", "A shell's centre is the mean energy of the middle 80% of its filled states, over all its element's atoms, and its marks are the means around their 10% and 90% points. Its count includes its share of the bonds, so a formally empty shell has one too.", "Energies are from the Fermi level, and states are counted down to −12 eV, or −17 for Sc 3d, Ga 4s and Ga 4p. A shell may have gaps between its marks, so its centre is a mean and needn't be a level. Weight in a distant band can pull a mark far out, and the centre too.", "Densities of states are of both spins, and are converged to about 5%, except beside narrow peaks and in dips. Those at the Fermi level are averaged over about 0.1 eV, so beside a steep edge they take in its tail.", "The rest of the states lies in shells that aren't named, such as most elements' outer s, or in no orbital, as between the atoms. Most metals' empty p shells aren't projected on, so their neighbours' counts and shares take in part of that weight.", "The empty d shell of Sr is projected on for the shares, and not for the counts.", "The d shells of Sr and Sc are wide enough to take in part of the neighbours' states, so their weight in the filled states and at the Fermi level can be too high.", "These states are calculated without spin–orbit coupling, which would split Pt 5d."], "structure": {"cell": {"a": 4.232, "c": 11.861}, "sites": [["Sr", "2a", 0, 0, 0], ["Sc", "2c", 0, 0.5, 0.25], ["Pt", "4e", 0, 0, 0.386], ["Ga", "2d", 0, 0.5, 0.75]], "relaxed_in": "r²SCAN", "starting_structure": "a calculated one from the Alexandria database"}, "values": {"filled_shells": {"Sc 3d": {"electrons_per_atom": 1.8, "centre_eV": -2.75, "lower_mark_eV": -5.3, "upper_mark_eV": -0.3}, "Pt 5d": {"electrons_per_atom": 9.1, "centre_eV": -3.6, "lower_mark_eV": -4.6, "upper_mark_eV": -2.5}, "Ga 4s": {"electrons_per_atom": 1.4, "centre_eV": -6.66, "lower_mark_eV": -8.3, "upper_mark_eV": -1.5}, "Ga 4p": {"electrons_per_atom": 2.4, "centre_eV": -3.12, "lower_mark_eV": -5.3, "upper_mark_eV": -0.3}}, "states_at_the_fermi_level_per_eV_per_atom": 0.56, "mean_states_per_eV_per_atom_in_ranges_from_the_fermi_level": {"−1.5 to 0 eV": 0.37, "−0.3 to 0 eV": 0.57, "0 to 0.3 eV": 0.58, "0 to 1.5 eV": 0.6}, "shares_at_the_fermi_level_percent": {"Sc 3d": 24, "Ga 4p": 24, "Sr 4d": 17, "Pt 5d": 14, "Ga 4s": 2, "the rest": 19}, "states_at_the_fermi_level_per_eV_per_atom_of_its_element": {"Sr 4d": 0.47, "Sc 3d": 0.68, "Pt 5d": 0.2, "Ga 4s": 0.055, "Ga 4p": 0.67}}, "ground_state": {"method": "r²SCAN", "program": "our DFT code", "energy_above_hull_meV_per_atom": 38, "magnetic_order": "none"}, "notes_on_the_results": {"notes": ["Within 1.5 eV of the Fermi level the density of states, per eV and atom and averaged over about 0.1 eV, is highest (0.78) at +0.50 eV. It stays above half of that from −0.68 to +1.38 eV. Within 1.5 eV of the Fermi level it is lowest (0.11) at −0.85 eV."]}, "run_times": {"this_property": ["Our DFT code, r²SCAN single point with density of states, 2 runs (5 atoms, 9×9×9 k-mesh, 17×17×17 k-mesh for the density of states): 20 to 22 s each on 16 vCPUs (AMD EPYC).", "Of these, the runs added for the analysis of the shells (methods run: r²SCAN) used 5.3 vCPU-minutes.", "Of these, the runs added for the analysis of the Fermi level (methods run: r²SCAN) used 5.9 vCPU-minutes.", "A calculation may also rest on runs that weren't added for it."]}}